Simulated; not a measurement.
{"film": "amorphous SnO₂", "guest": "Rb", "charge": "+1", "method": "Plane-wave PAW DFT in our DFT code, at Γ, in fixed periodic cells with one added atom of the guest. Many starts were proposed by a learned potential, and r²SCAN found every structure here, with a cutoff of 330 eV, coarse grids and a held total spin. Energies are single points at those structures, with a free spin and the program's search for lower electronic states, in r²SCAN, r²SCAN+rVV10 and PBEsol at 570 eV, and in HSE06 and DD-PBE0 at 510 eV. (The cutoffs are smooth, and the program's warnings quote their upper ends, 10% higher.) Another method may prefer another site, spin or path than r²SCAN's. DD-PBE0 is PBE0 with 1/ε∞ of exact exchange, here 0.23. A full shell with a wide gap was tested for a magnetic state only in r²SCAN. There is no spin–orbit coupling, and no thermal or zero-point term. A cell's highest filled and lowest empty Kohn–Sham levels are given where they lie at the guest, shifted for its images, which can put them outside the gap.", "cells": "The film is modelled by 6 periodic cells, with no surface, which were chosen from 8 for a low energy and a wide gap. First the learned potential PET-MAD-S 1.6 quenched them from the melt at a median rate of about 60 K/ps, with springs to keep hot anions from pairing. r²SCAN, in an earlier build of our DFT code, then aged each by keeping whichever of over 100 local disturbances lowered it, and r²SCAN+rVV10 relaxed it to zero stress. This record uses 2 of them.", "check_against_measurements": "This film and charge haven't been checked. In the method's main check, which it missed, singly charged ions' barriers in SiO₂ and As₂Se₃ were about a quarter too low. Six looser comparisons were from 56% too low to 31% too high, and four disputed or doubtful measurements were missed by factors of 2 to 9.", "known_errors": "Cells' barriers scatter by a median 21% of their mean. A missed chain leaves a barrier too high, and a missed site too low. Searched twice as hard from another seed, 11 barriers under 2.8 eV moved by a mean of 7% (37% at worst). Higher ones are usually too high: 11 moved by a mean of 12% (39% at worst), mostly downwards. The RPA, at r²SCAN's structures, differed from 113 full shells' barriers by a mean of 4%, and VASP's r²SCAN from 14 barriers by 1%. In cells four times as large, 9 barriers at charge +1 moved by a mean of 1.4%, and 3 other saddles weren't found again. Real films have rarer and deeper traps, and other defects, than a few small cells do.", "film_alone": {"atoms_in_a_cell": {"O": 70, "Sn": 35}, "density_g_per_cm3": 6.86, "r²SCAN_permittivity_at_Γ_as_a_median_of_three_cells": {"static": 14.66, "optical": 4.26}, "gap_at_Γ_eV": {"r²SCAN": 1.22, "r²SCAN+rVV10": 1.19, "PBEsol": 0.62, "HSE06": 2.26, "DD-PBE0": 2.8}}, "definitions": "A cell's barrier is the highest top on the lowest chain of hops found that takes the guest from its lowest site to a site at least 10 Å away, and counts from the lowest site. The search, in r²SCAN, pulled the guest from the low sites in many directions, ran elastic bands between some of them, converged the saddles that mattered, and relaxed to both sides of each. The other methods were run only at the first site and r²SCAN's one or two highest tops, so they can miss their own highest. It's that atom's own barrier, with no field and no other defect. The charge is the whole cell's, and the barrier has no correction for its images. The film's strain energy is that of its atoms as they stand, with the guest taken away, over the untouched film. Its lasting change compares the last site with the first, each emptied and relaxed. Two of the film's atoms count as bonded up to 0.33 Å over their covalent radii's sum, unless both are Si, Ge, B or P and they share two or more N, O or C neighbours. A bond is listed as broken or made only if their distance also changes by over 0.5 Å, and a metal's contacts with metals, Si or Ge aren't listed.", "this_charge's_mean_energy_over_the_stablest_at_mid-gap_eV": {"r²SCAN": 0.0, "HSE06": 0.0}, "mean_barrier_eV": {"r²SCAN+rVV10": 4.87, "PBEsol": 4.48, "HSE06": 4.8, "DD-PBE0": 4.8}, "methods_spread_percent_of_r²SCAN's": 8, "methods_agree_on_the_cells'_order": true, "rates": {"about": "log₁₀ of the rate a second of such a move, from each method's mean barrier, with an assumed prefactor of 10¹³ a second, no field, and the film and the charge unchanged. An error of 0.2 eV is 1.5 powers of ten at 400 °C.", "100 °C": {"r²SCAN": -52.9, "r²SCAN+rVV10": -52.8, "PBEsol": -47.5, "HSE06": -51.8, "DD-PBE0": -51.8, "r²SCAN's_slowest_and_fastest_cells": [-61.1, -44.6]}, "400 °C": {"r²SCAN": -23.5, "r²SCAN+rVV10": -23.5, "PBEsol": -20.5, "HSE06": -22.9, "DD-PBE0": -22.9, "r²SCAN's_slowest_and_fastest_cells": [-28.1, -18.9]}}, "by_cell": {"cell 1": {"search": "4 paths that a learned potential proposed, 338 pulls and 9 bands met 112 sites and 30 converged saddles, in 15,705 force calls, of which the last 5,228 gained little or nothing.", "barrier_eV": {"PBEsol": 5.04, "HSE06": 5.42, "DD-PBE0": 5.42}, "r²SCAN": {"lowest_site": {"film's_bonds_changed": {"broken": {"Sn–O": 13}, "made": {"Sn–O": 14}}, "neighbours_Å": "O 2.68, O 2.73, O 2.78, O 2.82, O 2.97, O 2.99, O 3.02, O 3.17, O 3.24, O 3.34", "guest's_Bader_charge_e": 0.86, "cell's_moment_μB": 0, "film's_strain_energy_eV": 1.16, "atoms_within_3.6_Å_of_the_guest_xyz": "O -0.12 2.60 -0.63; O -1.75 1.44 1.52; O 2.50 -0.47 -1.12; O -0.23 -1.65 -2.27; O -2.10 1.15 -1.75; O -0.17 -1.56 2.55; O 0.89 1.10 2.67; O -1.21 -2.93 0.15; O 1.79 -2.71 0.14; O -3.32 -0.35 0.09; Sn 1.64 -2.15 -1.97; Sn -2.05 2.67 -0.26; Sn 0.39 -3.16 1.54"}, "highest_top": {"distance_from_the_lowest_site_Å": 7.8, "film's_bonds_changed_since_then": {"broken": {"Sn–O": 10}, "made": {"Sn–O": 9}}, "neighbours_Å": "O 2.46, O 2.54, O 2.56, O 2.58, O 2.62, Sn 2.79, O 2.83, Sn 2.92, O 3.08, O 3.14, O 3.33", "guest's_Bader_charge_e": 0.78, "cell's_moment_μB": 0, "highest_filled_level": {"over_the_film's_valence_edge_eV": 0.07, "share_on_the_guest": 0.0}, "film's_strain_energy_eV": 3.43, "atoms_within_3.6_Å_of_the_guest_xyz": "O 0.07 -1.22 -2.14; O -0.99 -2.34 0.11; O 0.98 0.07 2.36; O -0.35 2.54 0.32; O 2.38 1.06 0.32; Sn -1.84 -1.49 -1.46; O -2.51 0.43 -1.25; Sn 0.83 2.08 1.88; O 1.43 -2.49 1.09; O 2.80 -1.17 -0.77; Sn 2.51 0.53 -1.84; Sn 2.71 -0.93 1.39; Sn -2.21 2.35 -0.37; O -2.89 0.82 1.45; Sn -0.62 -2.83 1.93"}, "hops": [{"top_eV": 3.14, "neighbours_at_the_top_Å": "O 2.49, O 2.53, O 2.64, O 2.77, O 2.87, O 2.88, O 2.99, O 3.09, O 3.13, O 3.22", "next_site_eV": 2.31, "neighbours_there_Å": "O 2.44, O 2.49, O 2.69, O 2.71, O 2.71, O 2.77, O 2.79, O 2.92", "guest_moves_Å": 2.2, "film's_largest_move_Å": 2.8}, {"top_eV": 3.74, "top_is": "the highest point of a pull or a band, as no saddle converged", "neighbours_at_the_top_Å": "O 2.38, O 2.55, O 2.55, O 2.58, O 2.73, O 2.82, O 3.18", "next_site_eV": 2.31, "neighbours_there_Å": "O 2.47, O 2.48, O 2.65, O 2.73, O 2.74, O 2.78, O 2.79, O 3.04, O 3.26, O 3.33, O 3.38", "guest_moves_Å": 0.2, "film's_largest_move_Å": 0.7, "lesser_sites_passed": 1}, {"top_eV": 3.85, "top_is": "the highest point of a pull or a band, as no saddle converged", "neighbours_at_the_top_Å": "O 2.49, O 2.51, O 2.52, O 2.65, O 2.69, O 2.75, O 2.76, Sn 2.88, O 2.94", "next_site_eV": 1.83, "neighbours_there_Å": "O 2.52, O 2.60, O 2.64, O 2.66, O 2.78, O 2.79, Sn 2.95, Sn 3.04, O 3.06, O 3.14, O 3.17", "guest_moves_Å": 1.7, "film's_largest_move_Å": 1.8}, {"top_eV": 3.5, "neighbours_at_the_top_Å": "O 2.41, O 2.52, O 2.56, O 2.75, O 2.86, O 2.87, O 3.06, Sn 3.13, O 3.22, O 3.24, O 3.29", "next_site_eV": 2.38, "neighbours_there_Å": "O 2.47, O 2.52, O 2.70, O 2.73, O 2.91, O 3.02, O 3.06, O 3.13, O 3.19", "guest_moves_Å": 3.8, "film's_largest_move_Å": 1.3, "lesser_sites_passed": 3}, {"neighbours_at_the_top_Å": "O 2.46, O 2.54, O 2.56, O 2.58, O 2.62, Sn 2.79, O 2.83, Sn 2.92, O 3.08, O 3.14, O 3.33", "next_site_eV": 2.0, "neighbours_there_Å": "O 2.50, O 2.52, O 2.58, O 2.62, O 2.76, O 2.81, O 2.88, O 2.92, O 2.98, O 3.17", "guest_moves_Å": 5.2, "film's_largest_move_Å": 1.3, "lesser_sites_passed": 6}, {"top_eV": 5.31, "neighbours_at_the_top_Å": "O 2.36, O 2.43, O 2.48, O 2.50, O 3.04, O 3.10", "next_site_eV": 1.82, "neighbours_there_Å": "O 2.48, O 2.62, O 2.66, O 2.66, O 2.71, O 2.81, Sn 2.95, O 3.05, O 3.06, O 3.24", "guest_moves_Å": 7.9, "film's_largest_move_Å": 0.6, "lesser_sites_passed": 3}], "film's_bonds_changed_at_the_end": {"broken": {"Sn–O": 10}, "made": {"Sn–O": 9}}, "lasting_change_in_the_film_eV": -0.31}}, "cell 2": {"search": "7 paths that a learned potential proposed, 316 pulls and 16 bands met 134 sites and 38 converged saddles, in 16,891 force calls, of which the last 4,825 gained little or nothing.", "barrier_eV": {"r²SCAN": 4.26, "r²SCAN+rVV10": 4.25, "PBEsol": 3.92, "HSE06": 4.18, "DD-PBE0": 4.18}, "r²SCAN": {"lowest_site": {"film's_bonds_changed": "none", "neighbours_Å": "O 2.46, O 2.58, O 2.64, O 2.65, O 2.74, O 2.82, O 2.87, O 2.88, O 2.92, O 3.18", "guest's_Bader_charge_e": 0.8, "cell's_moment_μB": 0, "film's_strain_energy_eV": 1.14, "atoms_within_3.6_Å_of_the_guest_xyz": "O 1.35 -1.08 -1.76; O -2.05 1.40 0.68; O 1.60 0.58 2.02; O 0.96 -2.04 1.39; O 0.26 1.90 -1.96; O 0.28 2.57 1.11; O -2.24 -1.70 0.53; O -2.05 -0.08 -2.01; O -1.19 -0.25 2.65; Sn -0.95 -2.19 2.05; O 2.72 1.51 -0.62; Sn -3.16 0.13 -0.27; Sn -1.21 2.97 -0.18; Sn 2.09 0.71 -2.36; Sn 2.07 -2.45 -0.56; Sn 0.11 1.44 2.97; O 0.14 -3.53 -0.56"}, "highest_top": {"distance_from_the_lowest_site_Å": 9.2, "film's_bonds_changed_since_then": {"broken": {"Sn–O": 14}, "made": {"Sn–O": 10}}, "neighbours_Å": "O 2.46, O 2.50, O 2.57, O 2.61, O 2.70, Sn 2.72, O 2.85, O 2.94, Sn 2.96, O 3.03", "guest's_Bader_charge_e": 0.79, "cell's_moment_μB": 0, "highest_filled_level": {"over_the_film's_valence_edge_eV": -0.06, "share_on_the_guest": 0.0}, "film's_strain_energy_eV": 4.26, "atoms_within_3.6_Å_of_the_guest_xyz": "O 0.21 1.03 2.23; O -0.49 -1.72 1.74; O -1.24 0.71 -2.13; O 1.40 2.08 -0.72; O 2.48 -0.58 0.88; Sn -1.86 -1.17 -1.61; O -0.08 -1.87 -2.15; Sn 1.29 -0.62 2.52; O -2.86 -0.66 0.18; Sn 0.69 1.40 -2.51; O 2.24 0.06 -2.05; Sn 3.11 0.89 -0.27; O -1.69 -2.84 -0.37; O -1.05 3.06 1.09; Sn -2.44 -1.48 2.09"}, "hops": [{"top_eV": 4.07, "neighbours_at_the_top_Å": "O 2.44, O 2.53, O 2.57, O 2.66, O 2.81, O 2.94, Sn 2.96, O 2.98, O 3.24", "next_site_eV": 2.44, "neighbours_there_Å": "O 2.53, O 2.60, O 2.61, O 2.61, O 2.69, O 2.70, O 3.06, Sn 3.09, O 3.21", "guest_moves_Å": 5.0, "film's_largest_move_Å": 2.0, "lesser_sites_passed": 3}, {"top_eV": 4.13, "neighbours_at_the_top_Å": "O 2.41, O 2.54, O 2.56, O 2.60, O 2.73, O 2.88, O 2.90, O 3.00", "next_site_eV": 1.67, "neighbours_there_Å": "O 2.52, O 2.59, O 2.71, O 2.71, O 2.72, O 2.74, O 2.83, O 2.94, Sn 3.09, O 3.10", "guest_moves_Å": 2.8, "film's_largest_move_Å": 2.2, "lesser_sites_passed": 4}, {"top_eV": 3.92, "top_is": "the highest point of a pull or a band, as no saddle converged", "neighbours_at_the_top_Å": "O 2.50, O 2.56, O 2.64, O 2.66, O 2.73, O 2.73, O 2.73, O 2.78, O 2.79, O 2.91, Sn 3.07", "next_site_eV": 1.88, "neighbours_there_Å": "O 2.46, O 2.52, O 2.57, O 2.67, O 2.67, O 2.68, O 2.68, O 2.75, O 2.80, O 3.36", "guest_moves_Å": 3.0, "film's_largest_move_Å": 2.5, "lesser_sites_passed": 2}, {"top_eV": 3.23, "neighbours_at_the_top_Å": "O 2.47, O 2.49, O 2.49, O 2.50, O 2.60, O 2.72, O 2.95, O 3.15", "next_site_eV": 1.09, "neighbours_there_Å": "O 2.40, O 2.54, O 2.57, O 2.76, O 2.80, O 2.99, Sn 3.01, O 3.03, O 3.06, Sn 3.12, O 3.15, O 3.33, O 3.40", "guest_moves_Å": 3.2, "film's_largest_move_Å": 2.2, "lesser_sites_passed": 3}, {"top_eV": 1.62, "neighbours_at_the_top_Å": "O 2.44, O 2.56, O 2.68, O 2.68, O 2.81, O 2.95, Sn 2.95, O 3.01, O 3.08, O 3.10, O 3.13", "next_site_eV": 1.01, "neighbours_there_Å": "O 2.52, O 2.59, O 2.60, O 2.68, O 2.83, O 2.88, O 2.92, Sn 2.98, O 3.15, O 3.19, O 3.37", "guest_moves_Å": 0.7, "film's_largest_move_Å": 1.3}, {"top_eV": 4.26, "neighbours_at_the_top_Å": "O 2.46, O 2.50, O 2.57, O 2.61, O 2.70, Sn 2.72, O 2.85, O 2.94, Sn 2.96, O 3.03", "next_site_eV": 3.29, "neighbours_there_Å": "O 2.48, O 2.49, O 2.54, O 2.66, O 2.69, O 2.70, O 2.71, O 2.79, O 2.92", "guest_moves_Å": 5.2, "film's_largest_move_Å": 1.0}], "film's_bonds_changed_at_the_end": {"broken": {"Sn–O": 14}, "made": {"Sn–O": 11}}, "lasting_change_in_the_film_eV": 2.03}}}, "doubts": ["Some of these results are doubtful; see the notes after them."], "notes_on_the_results": {"doubts": ["In cell 2 the guest leaves the film damaged, so a lower way probably exists, which may be a collective one."]}, "run_times": ["further relaxations at one charge, in r²SCAN at the searches' cutoff, in our DFT code, 2 runs (106 atoms): 60 to 97 s each on one H100.", "a stretch of the search for hops, in r²SCAN at the searches' cutoff, in our DFT code, 5 runs (106 atoms): 316 to 1,200 s each on one H100.", "searches for saddles and their ends with a learned potential, and not DFT, 4 runs (106 atoms): 675 to 912 s each on one shared H100.", "saddles from proposed paths, in r²SCAN at the searches' cutoff, in our DFT code, 2 runs (106 atoms): 99 to 172 s each on one H100.", "single points in r²SCAN, with the search for lower states, in our DFT code, 8 runs (105 to 106 atoms): 102 to 476 s each on 8 vCPUs (AMD EPYC 9755).", "single points in r²SCAN, then r²SCAN+rVV10, then PBEsol, with the search for lower states, in our DFT code, 6 runs (106 atoms): 143 to 275 s each on 8 vCPUs (AMD EPYC 9755).", "single points in HSE06, then DD-PBE0, with the search for lower states, in our DFT code, 6 runs (106 atoms): 27 to 39 s each on one H100.", "relaxations of the film with the guest taken out, in r²SCAN at the searches' cutoff, in our DFT code, 2 runs (105 atoms): 239 to 670 s each on 4 vCPUs (AMD EPYC 9755).", "bands that could complete a lower chain, in r²SCAN at the searches' cutoff, in our DFT code (106 atoms): 44 s on one H100."]}